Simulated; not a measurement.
{"formula": "BaPt2O6", "space_group": "P-31m", "property": "surface energy and work function", "of": {"face": "(1 0 -1 2)", "termination": "half a plane of BaO2, with O at 0.59 Å beneath it as cut"}, "method": {"name": "r²SCAN on a slab", "program": "dft", "known_error": "In our r²SCAN tests on four faces of Fe and Ni, work functions were 0.25 to 1.0 eV too low, and Fe's mean surface energy matched measurement; other magnets' are untested."}, "notes": ["The slab was started in the crystal's magnetic order, and no other was tried at the face.", "The surface stress is rough: in our test on one face of a metal, it went from 0.8 to 1.9 N/m with the mesh and the thickness.", "The moments are sizes, for each element's outermost atoms, however deep those lie. Each is within a sphere whose radius is about 0.4 of its atom's shortest bond, so a change in that bond at the face changes the value by that alone.", "The cut leaves half of one plane on each side, and a face that ends in a whole plane can have very different values.", "The cut breaks 8.8 Ba–O (2.67 Å) and 3.5 Pt–O (1.98 Å) bonds per nm², for the two new faces together.", "The slab is bare and stoichiometric. A learned potential (PET-OMat) chose its cut and starting positions, from which r²SCAN relaxed it, with its middle held. A reconstruction may have been missed, and no other thickness was tried.", "The values leave out spin–orbit coupling.", "The remaining notes are on the crystal's structure and ground state.", "Without a U, r²SCAN can turn an insulating oxide or halide with moments into a metal.", "The magnetic orders were compared without spin–orbit coupling, which is strong on Pt, and can change which is lowest.", "r²SCAN can give a metal moments that are too large, or that the real one lacks, and can choose the wrong order."], "caution": "The crystal's structure or ground state is in some doubt; see the notes after the results.", "structure": {"cell": {"a": 5.273, "c": 5.731}, "sites": [["Ba", "1a", 0, 0, 0], ["Pt", "2d", "1/3", "2/3", 0.5], ["O", "6k", 0.3779, 0, 0.3107]], "relaxed_in": "r²SCAN", "starting_structure": "a calculated one from the Open Quantum Materials Database", "slab": {"atoms": 90, "thickness_A": 12.1, "surface_cell": {"a": 5.27, "b": 21.56, "gamma": 90.0}}}, "values": {"surface_energy_J_per_m2": 0.94, "work_function_eV": 5.28, "tensile_surface_stress_averaged_over_directions_N_per_m": 0.0, "outer_atoms_move_out_from_slab_middle_A": {"O": {"least": -0.27, "greatest": -0.09}, "Ba": -0.52}, "moment_within_spheres_of_topmost_atoms_μB": {"Pt": 0.31}, "their_moment_within_spheres_in_the_crystal_μB": {"Pt": 0.31}}, "ground_state": {"method": "r²SCAN", "program": "dft", "energy_above_hull_meV_per_atom": 45, "magnetic_order": "antiferromagnetic"}, "notes_on_the_results": {"notes": ["Another cut of this face gives 0.88 J/m².", "The remaining notes are on the crystal's structure and ground state.", "The Pt ions lie on a symmetry axis and, by a rough count from the net moment, may have their d level partly filled, and no run started from a Jahn–Teller distortion that alternates from ion to ion. So r²SCAN could have missed a gap that needs such a distortion, or an order of the orbitals or charges.", "Spin–orbit coupling takes the ground state's density of states at the Fermi level from 0.08 to 0.40 per eV per atom."]}, "run_times": {"this_property": ["The learned potential PET-OMat, first guess at the structure, which DFT may not use (18 atoms): 9 s on 4 vCPUs (AMD EPYC).", "The learned potential PET-OMat, screening and relaxations of candidate slabs, 4 runs: from 79 s (at most 96 atoms, 1 face) to 5.1 min (at most 96 atoms, 8 faces) on 16 vCPUs (AMD EPYC), summing to 14 min.", "r²SCAN relaxation in a fixed cell, 4 runs (spin-polarised, cell with vacuum): from 54 s (36 atoms, 28 k-points, 5 steps) to 21 min (90 atoms, 14 k-points, 14 steps) on 16 vCPUs, summing to 27 min.", "r²SCAN single point, 7 runs (spin-polarised): from 55 s (18 atoms, 836 k-points) to 12 min (90 atoms, 33 k-points, cell with vacuum) on 16 vCPUs, summing to 32 min.", "Together these used 19 vCPU-hours.", "These runs were for 4 cuts of its faces together."]}}